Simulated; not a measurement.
{"formula": "PbAsO2Cl", "space_group": "P2_12_12_1", "property": "effective masses", "method": {"name": "r²SCAN without spin–orbit coupling or phonons, as the bare bands' conductivity masses, averaged over each edge's carriers at 300 K", "program": "The DFT code and BoltzTraP2 26.3.1"}, "notes": ["A carrier's mass is the harmonic mean over directions.", "The distance to the next band is the least at one k-point, among the states within 0.1 eV of the edge.", "Spin–orbit coupling on its heavy atoms can change the masses markedly.", "Coordinates of k are in the reciprocal axes of the conventional cell.", "The remaining notes are on the crystal's structure and ground state.", "The gap in r²SCAN is typically 20 to 30% too narrow, by our tests.", "With spin–orbit coupling a gap in r²SCAN is usually too narrow, so it needn't be nearer the real one than the gap without."], "caution": "Some of these results are doubtful; see the notes after them.", "structure": {"cell": {"a": 7.007, "b": 9.985, "c": 11.449}, "sites": [["Pb", "4a", 0.0751, 0.0021, 0.4914], ["Pb", "4a", 0.1611, 0.3364, 0.7147], ["As", "4a", 0.0813, 0.6191, 0.4659], ["As", "4a", 0.1982, 0.3074, 0.1995], ["O", "4a", 0.0337, 0.7458, 0.3533], ["O", "4a", 0.1605, 0.4738, 0.1581], ["O", "4a", 0.1657, 0.745, 0.5709], ["O", "4a", 0.2016, 0.4268, 0.9051], ["Cl", "4a", 0.0663, 0.7652, 0.0314], ["Cl", "4a", 0.1551, 0.0203, 0.7587]], "relaxed_in": "r²SCAN", "starting_structure": "a measured one from the Crystallography Open Database"}, "values": {"electron_mass_mₑ": 1.6, "electron_masses_by_direction_mₑ": {"along b": 1.1, "along a": 1.8, "along c": 2.5}, "electron_density_of_states_mass_mₑ": 1.9, "effective_density_of_conduction_states_at_300_K_per_cm3": 6.3e+19, "conduction_bottom_at": "Γ", "distance_to_the_next_conduction_band_eV": 0.04, "hole_mass_mₑ": 5.6, "hole_masses_by_direction_mₑ": {"along c": 3.9, "along a": 6.3, "along b": 7.8}, "hole_density_of_states_mass_mₑ": 7.4, "effective_density_of_valence_states_at_300_K_per_cm3": 5e+20, "valence_top_at": "Γ", "distance_to_the_next_valence_band_eV": 0.0}, "ground_state": {"method": "r²SCAN", "program": "dft", "energy_above_hull_meV_per_atom": 0, "magnetic_order": "none"}, "notes_on_the_results": {"notes": ["With spin–orbit coupling the conduction bottom is at a point near k = (0, 0, 0.29), so the electrons' masses may differ from these.", "The remaining notes are on the crystal's structure and ground state.", "The ground state's band edges weren't searched for again with spin–orbit coupling, so its gap with that may be too wide."], "on_the_method": {"known_error": "We have no test on bands as narrow as its holes', whose masses depend strongly on the functional, and whose real carriers often hop as small polarons."}}, "run_times": {"this_property": ["r²SCAN single point with band energies, 6 runs (40 atoms, 12 k-points): from 29 s (bands at 20 k-points) to 4.8 min (bands at 320 k-points) on 16 vCPUs (AMD EPYC), summing to 16 min.", "r²SCAN single point with band energies (40 atoms, 12 k-points, bands at 1 k-point): 30 s on 4 vCPUs (AMD EPYC).", "BoltzTraP2, band interpolation and Boltzmann transport (40 atoms, 15 bands, 394 irreducible k-points): 9 s on 4 vCPUs (AMD EPYC).", "Together these used 4.3 vCPU-hours."]}}